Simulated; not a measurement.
{"material": "amorphous SiO₂/largely crystalline HfO₂ with an oxide layer of Th, at 3.6×10¹⁴ cations/cm²", "family": "thinner and thicker dipole layers between amorphous silica and largely crystalline hafnia", "design": {"dopant": "Th", "codopant": null, "share": 50, "cations": 4}, "added_cations_1e14_per_cm2": {"Th": 3.63}, "method": "Learned potentials made this structure. NEP89 quenched the two films, and PET-MAD relaxed them, and then, with every mass set to 25 u, melted the middle of the stack at 5000 K, held it at 3200 K for 4.5 ps, cooled it to 1400 K in 9 ps and then to 100 K, and relaxed it. r²SCAN at 500 eV (PAW, Γ point, dipole correction) then relaxed it for up to 12 steps, towards 0.12 eV/Å. Atoms tagged 0 stayed where the potentials put them, and those tagged 2 moved as one body. The undoped stacks' and crystalline oxides' values were calculated beforehand in the DFT code, with the same PAW files. A threshold shift is the vacuum step of a blank, which is the same stack with a layer of HfO₂, less this stack's. The blank's layer has as many cations as this one. What HSE06 adds to the blank is taken from a blank with eight. No cell was tested for whether bonds still join the silica to the hafnia.", "check_against_measurements": "At this dose the method failed its check. With La, Al and Y, mean shifts from the blank were 0.165 V off, where predicting no shift gives 0.166, though the three came out in the measured order. From the stack with no layer, which wasn't the check's zero, they were 0.05 V off. The measured values were interpolated or scaled from other doses, and the other elements and quantities are unchecked at this one. No measured shift was compared for Th.", "limits": "There is no silicon channel, gate metal or fixed charge, and the layer was put at the interface by hand. The potentials have no explicit long-range electrostatics. PET-MAD's energies favour large dipoles more than r²SCAN's do, so it probably exaggerates differences between layers. The slab's free faces can set its gap. The melt's height is fixed by an assumed volume for each oxide, which the added thickness mostly repeats.", "note": "This is one small glass. Its step scatters from glass to glass by 0.6 to 1.2 V, depending on the layer, so only the mean of many is a prediction. A state's shares are as the DFT code divides it among the atoms, and another division would give other shares.", "zero_of_the_shifts": "The blank only adds HfO₂ to HfO₂, which should shift nothing, yet its vacuum step lies 0.21 ± 0.05 V from that of the stack with no layer, for an unknown cause. So the zero of these shifts is unsure by about that much, and those from the blank were mostly more negative than the measured ones.", "threshold_shift_of_all_cells_V": {"mean": -0.391, "standard_error": 0.071, "cells": 128, "mean_from_the_stack_with_no_layer": -0.178}, "r2SCAN": {"vacuum_step_hafnia_less_silica_eV": -1.677, "slab_gap_eV": 4.147, "highest_filled_state_shares": {"O": 0.94, "Si": 0.04, "Hf": 0.0, "Th": 0.02}, "lowest_empty_state_shares": {"O": 0.4, "Si": 0.0, "Hf": 0.56, "Th": 0.03}, "threshold_shift_V": 0.081, "largest_force_left_eV_per_angstrom": 0.076, "dopants": {"Th": {"effective_coordination_number": 5.23, "oxygen_bond_angstrom": 2.29, "share_of_its_oxygens_on_Si": 0.77, "share_of_its_oxygens_on_Hf": 0.55}}, "Si_O_Si_bridges": 37, "oxygens_on_one_Si": 22, "O_O_bonds": 0}, "structure_from_the_learned_potentials": {"cell_angstrom": [10.5, 10.5, 28.0], "elements": "O O Si O O O O O O Si Si O Si Si Si O O O Si O O O Si O O O Si Si O O Si O O O Si O Si O O Si O O O O O Si O Si O Si Si O O Si Si Si O O O O O Si O O O O Si Si O O O O Hf O O Hf Hf O O Hf O O O Hf O O O O O O O O O Hf O O O Hf Hf O O Hf O Hf O O Hf O Hf O Hf O O O Hf O Hf Hf O O O O O Hf Hf O Hf Hf Hf Hf O O O O O O Hf O O O O Hf O O O Th O Th O O Th O O O O Th", "tags": "011110111000001011111011111000010110111000100010011000110110111011010101211221211111222112112222112221111222212121111222221121121111112211222222111111111111", "positions_angstrom": [[4.499, 5.243, 7.998], [1.851, 2.777, 9.872], [5.811, 2.897, 13.614], [7.74, 6.752, 10.885], [1.107, 8.806, 10.562], [5.368, 9.921, 7.827], [7.473, 2.583, 16.674], [0.061, 2.34, 11.729], [9.858, 5.978, 14.19], [0.792, 3.009, 8.648], [7.914, 2.068, 6.374], [8.447, 5.785, 8.507], [2.76, 0.124, 5.633], [0.438, 2.083, 5.863], [7.873, 5.416, 10.024], [2.792, 8.955, 5.22], [1.662, 2.976, 15.22], [8.953, 9.219, 11.059], [0.257, 2.155, 15.368], [6.385, 4.799, 9.766], [2.01, 0.566, 11.232], [0.823, 3.657, 5.478], [2.5, 9.586, 10.864], [6.049, 0.917, 9.869], [10.236, 7.018, 11.81], [8.167, 1.867, 11.005], [1.643, 2.108, 11.379], [3.788, 9.513, 8.021], [1.086, 4.467, 7.929], [6.609, 2.054, 5.368], [2.963, 7.455, 6.051], [3.92, 5.337, 10.56], [4.731, 3.863, 5.743], [7.127, 3.596, 14.209], [5.045, 5.722, 9.468], [4.02, 1.155, 5.215], [10.336, 9.73, 14.515], [4.52, 6.733, 13.55], [0.976, 4.759, 12.222], [8.201, 5.135, 7.05], [9.337, 1.757, 5.62], [6.716, 5.608, 6.481], [8.756, 4.412, 10.964], [8.079, 3.522, 7.078], [2.84, 0.066, 7.252], [6.01, 0.874, 8.243], [5.444, 7.289, 9.618], [5.057, 2.26, 5.901], [9.622, 5.495, 6.28], [9.355, 2.918, 10.811], [6.665, 1.462, 11.299], [3.342, 8.028, 7.528], [1.396, 0.926, 5.173], [5.08, 5.308, 6.468], [0.352, 6.05, 12.933], [8.043, 2.669, 15.174], [7.493, 1.018, 7.564], [0.156, 0.818, 14.476], [8.805, 9.211, 14.816], [1.676, 6.366, 6.068], [0.356, 9.191, 13.059], [5.869, 7.379, 14.118], [9.82, 2.894, 9.272], [4.261, 6.503, 5.67], [3.502, 9.635, 9.598], [9.564, 3.199, 15.106], [0.707, 5.04, 6.417], [10.339, 8.604, 11.564], [0.707, 1.94, 7.445], [2.648, 2.633, 12.548], [5.08, 1.998, 7.514], [6.609, 0.174, 12.273], [9.012, 4.67, 21.288], [3.41, 7.691, 16.783], [7.321, 7.992, 17.434], [3.761, 2.083, 22.393], [7.261, 2.084, 22.395], [10.358, 7.487, 17.549], [5.51, 6.032, 22.768], [1.732, 8.695, 17.541], [2.115, 2.11, 18.83], [5.872, 2.698, 11.997], [7.508, 5.331, 17.245], [7.345, 3.634, 18.388], [0.257, 8.806, 21.012], [9.014, 3.227, 22.817], [3.76, 8.805, 21.009], [3.517, 4.86, 17.09], [3.656, 2.139, 16.718], [3.765, 6.084, 20.81], [5.344, 8.67, 15.115], [2.984, 0.119, 14.514], [7.255, 8.804, 21.01], [9.005, 9.918, 21.295], [7.259, 6.085, 20.81], [9.006, 0.784, 22.768], [2.046, 4.774, 19.188], [0.304, 5.908, 18.697], [5.508, 9.922, 21.298], [7.265, 3.555, 21.002], [2.01, 3.225, 22.811], [0.072, 1.119, 18.807], [8.742, 2.223, 18.879], [6.854, 10.218, 14.403], [5.86, 2.153, 18.681], [0.261, 6.086, 20.808], [5.513, 4.672, 21.286], [5.51, 0.787, 22.774], [0.258, 7.329, 22.398], [9.038, 10.214, 19.049], [3.759, 7.33, 22.398], [0.409, 4.665, 17.188], [9.005, 8.473, 22.822], [5.727, 4.9, 19.137], [7.298, 0.634, 18.41], [1.988, 7.254, 18.9], [5.256, 8.875, 17.266], [0.259, 2.082, 22.392], [2.009, 6.03, 22.764], [3.763, 3.554, 21.0], [2.009, 0.783, 22.765], [0.257, 0.835, 20.809], [5.629, 10.1, 19.066], [7.026, 6.552, 18.771], [7.256, 7.329, 22.399], [1.41, 10.032, 18.972], [2.086, 3.559, 17.345], [2.009, 9.917, 21.293], [3.969, 1.222, 18.553], [3.64, 6.134, 18.549], [3.575, 10.052, 17.526], [8.067, 1.215, 14.5], [0.304, 1.654, 16.907], [8.898, 5.096, 19.233], [3.767, 0.835, 20.811], [2.009, 8.472, 22.821], [3.409, 1.954, 14.716], [6.877, 6.454, 14.879], [7.256, 0.835, 20.812], [0.261, 3.555, 20.998], [5.506, 8.476, 22.827], [2.013, 4.669, 21.286], [9.009, 6.032, 22.766], [5.512, 3.229, 22.813], [0.88, 9.024, 15.6], [3.163, 4.967, 12.516], [6.59, 10.405, 16.594], [6.788, 8.63, 10.813], [1.788, 6.649, 13.541], [5.446, 1.441, 14.316], [2.918, 8.479, 14.196], [3.331, 8.919, 12.068], [5.207, 7.426, 18.728], [6.664, 8.368, 13.099], [4.482, 3.718, 14.021], [8.802, 6.834, 15.857]]}, "structure_after_r2SCAN": {"cell_angstrom": [10.5, 10.5, 28.0], "elements": "O O Si O O O O O O Si Si O Si Si Si O O O Si O O O Si O O O Si Si O O Si O O O Si O Si O O Si O O O O O Si O Si O Si Si O O Si Si Si O O O O O Si O O O O Si Si O O O O Hf O O Hf Hf O O Hf O O O Hf O O O O O O O O O Hf O O O Hf Hf O O Hf O Hf O O Hf O Hf O Hf O O O Hf O Hf Hf O O O O O Hf Hf O Hf Hf Hf Hf O O O O O O Hf O O O O Hf O O O Th O Th O O Th O O O O Th", "tags": "011110111000001011111011111000010110111000100010011000110110111011010101211221211111222112112222112221111222212121111222221121121111112211222222111111111111", "positions_angstrom": [[4.499, 5.243, 7.998], [1.816, 2.786, 9.893], [5.518, 2.952, 13.49], [7.65, 6.824, 10.856], [0.942, 8.937, 10.372], [5.368, 9.921, 7.827], [7.113, 2.714, 16.541], [-0.065, 2.294, 11.677], [9.486, 6.089, 13.964], [0.792, 3.009, 8.648], [7.914, 2.068, 6.374], [8.447, 5.785, 8.507], [2.76, 0.124, 5.633], [0.438, 2.083, 5.863], [7.83, 5.481, 10.017], [2.792, 8.955, 5.22], [1.313, 2.99, 15.127], [8.812, 9.305, 10.89], [-0.097, 2.175, 15.209], [6.352, 4.842, 9.768], [1.973, 0.577, 11.232], [0.823, 3.657, 5.478], [2.371, 9.592, 10.784], [5.989, 0.905, 9.85], [10.166, 7.08, 11.593], [8.016, 2.006, 10.964], [1.518, 2.09, 11.366], [3.788, 9.513, 8.021], [1.086, 4.467, 7.929], [6.609, 2.054, 5.368], [2.963, 7.455, 6.051], [3.871, 5.378, 10.535], [4.731, 3.863, 5.743], [6.86, 3.632, 14.036], [5.007, 5.742, 9.457], [4.02, 1.155, 5.215], [10.031, 9.78, 14.342], [4.195, 6.765, 13.492], [0.727, 4.781, 12.138], [8.201, 5.135, 7.05], [9.337, 1.757, 5.62], [6.716, 5.608, 6.481], [8.722, 4.481, 10.943], [8.079, 3.522, 7.078], [2.84, 0.066, 7.252], [6.01, 0.874, 8.243], [5.369, 7.321, 9.528], [5.057, 2.26, 5.901], [9.622, 5.495, 6.28], [9.275, 2.973, 10.767], [6.54, 1.54, 11.264], [3.342, 8.028, 7.528], [1.396, 0.926, 5.173], [5.08, 5.308, 6.468], [0.083, 6.094, 12.801], [7.735, 2.738, 15.06], [7.493, 1.018, 7.564], [-0.157, 0.868, 14.272], [8.507, 9.24, 14.632], [1.676, 6.366, 6.068], [0.132, 9.228, 12.918], [5.548, 7.442, 14.0], [9.8, 2.924, 9.248], [4.261, 6.503, 5.67], [3.466, 9.657, 9.591], [9.251, 3.272, 14.956], [0.707, 5.04, 6.417], [10.191, 8.672, 11.385], [0.707, 1.94, 7.445], [2.434, 2.665, 12.574], [5.08, 1.998, 7.514], [6.505, 0.263, 12.24], [8.593, 4.791, 21.143], [3.03, 7.814, 16.658], [6.926, 8.088, 17.286], [3.341, 2.204, 22.249], [6.841, 2.205, 22.251], [9.971, 7.592, 17.417], [5.09, 6.153, 22.624], [1.344, 8.815, 17.43], [1.682, 2.231, 18.663], [5.611, 2.723, 11.878], [7.103, 5.445, 17.1], [6.938, 3.742, 18.233], [-0.163, 8.927, 20.867], [8.594, 3.349, 22.673], [3.341, 8.926, 20.864], [3.098, 5.01, 16.91], [3.306, 2.28, 16.621], [3.345, 6.205, 20.665], [5.037, 8.708, 15.02], [2.732, 0.184, 14.415], [6.836, 8.925, 20.866], [8.586, 10.039, 21.15], [6.839, 6.207, 20.665], [8.587, 0.905, 22.623], [1.651, 4.882, 19.038], [-0.086, 6.015, 18.549], [5.089, 10.043, 21.153], [6.846, 3.676, 20.857], [1.59, 3.346, 22.667], [-0.34, 1.241, 18.663], [8.347, 2.35, 18.758], [6.538, 10.283, 14.309], [5.463, 2.271, 18.545], [-0.158, 6.207, 20.664], [5.094, 4.793, 21.142], [5.09, 0.908, 22.63], [-0.162, 7.45, 22.253], [8.626, 10.325, 18.93], [3.34, 7.451, 22.253], [0.005, 4.784, 17.031], [8.585, 8.595, 22.678], [5.306, 5.029, 18.993], [6.893, 0.742, 18.296], [1.596, 7.363, 18.767], [4.874, 8.986, 17.151], [-0.16, 2.203, 22.247], [1.589, 6.151, 22.62], [3.344, 3.675, 20.855], [1.59, 0.904, 22.62], [-0.163, 0.956, 20.664], [5.227, 10.216, 18.944], [6.641, 6.661, 18.619], [6.836, 7.45, 22.254], [1.001, 10.141, 18.856], [1.705, 3.685, 17.185], [1.589, 10.038, 21.148], [3.562, 1.343, 18.409], [3.255, 6.253, 18.396], [3.171, 10.162, 17.423], [7.78, 1.239, 14.512], [-0.158, 1.638, 16.733], [8.488, 5.228, 19.087], [3.347, 0.956, 20.666], [1.589, 8.594, 22.676], [3.106, 2.027, 14.595], [6.58, 6.499, 14.702], [6.837, 0.956, 20.667], [-0.158, 3.676, 20.853], [5.086, 8.598, 22.682], [1.593, 4.79, 21.142], [8.59, 6.153, 22.622], [5.092, 3.351, 22.668], [0.549, 9.107, 15.467], [2.917, 5.042, 12.414], [6.198, 10.512, 16.491], [6.658, 8.691, 10.716], [1.489, 6.656, 13.514], [5.156, 1.5, 14.195], [2.594, 8.517, 14.134], [3.071, 8.822, 12.0], [4.813, 7.546, 18.598], [6.295, 8.442, 12.967], [4.23, 3.804, 13.935], [8.463, 6.886, 15.702]]}, "run_times": ["melt and quench of 2 cells with the learned potential PET-MAD, 64 runs (156 atoms): 2,173 to 4,870 s each on 4 vCPUs (AMD EPYC, Intel Xeon).", "r²SCAN relaxation, 128 runs (156 atoms): 116 to 802 s each on 16 vCPUs (AMD EPYC, Intel Xeon).", "HSE06 single point, 4 runs (156 atoms): 356 to 681 s each on 16 vCPUs (AMD EPYC, Intel Xeon)."]}